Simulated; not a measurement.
{"material": "amorphous GeO₂", "defect": "interstitial Ti", "method": "These results are calculated by density functional theory, in the hybrid HSE06 unless a key names another functional. The film is modelled by 6 periodic cells, with no surface, which were chosen from 11 for a low energy and a wide gap. First the learned potential PET-MAD-S 1.6 quenched them from the melt at about 60 K/ps, with springs to keep hot anions from pairing. r²SCAN then aged each by keeping whichever of over 100 local disturbances lowered it, and r²SCAN+rVV10 relaxed it to zero stress. Plain r²SCAN then relaxed its atoms once more. Each site is a random hollow of a cell. The film only relaxes about the defect, and isn't melted or annealed with it, so an impurity that was there during growth may be bonded otherwise. The search can move the defect by a bond or more, and to another place at each charge. Our plane-wave PAW DFT code relaxed each charge at fixed volume and spin, first in r²SCAN (500 eV) from distorted starts and from the neighbouring charges' structures, and then in HSE06 (450 eV) from the best of those, at the k-point (¼, ¼, ¼), with Γ too for the band edges. Spin–orbit coupling and zero-point motion are left out. Charged cells have Kumagai and Oba's correction, and vertical levels that of Gake et al., both in our own code, with the film's dielectric constants from perturbation theory in r²SCAN, at Γ in one to three of its cells.", "known_error": "In our tests, mostly on vacancies, H and main-group guests in oxides and nitrides, a site's thermodynamic level in HSE06 moved by 0.05 eV in VASP at the same structures (root mean square), by 0.2 in a cell four times as large, and by 0.2 with 60% more starts, which moved a mean of six sites by 0.1. Most hardly moved, and a few by 1 eV or more. Those starts moved HSE06's vertical levels by 0.4 eV, and formation energies in both HSE06 and r²SCAN by 0.2, apart from two sites in Si₃N₄. Where we compared them, HSE06's gaps of such cells lay from about 1.5 eV under measured ones (SiO₂ and AlN) to about 1 over (Nb₂O₅), so whether a level near an edge is in a real film's gap isn't settled.", "check_against_measurements": "In HSE06, eleven vertical levels in amorphous oxides were 0.9 eV from measured absorption, photoemission and detrapping energies (root mean square), which misses our bar of 0.6, though an absorption also has the attraction that these leave out. The error in a change was 1.2 eV, against 2.1 for predicting none. HSE06's thermodynamic levels in two silicate glasses failed against redox potentials in melts: under 80% of pairs were in order, and changes were worse than predicting none. A melt compensates each charge and these cells don't, and the errors follow the defect's charge, by about 1 eV for each unit.", "warnings": [], "definitions": "A level is the Fermi level at which two relaxed charges are equal in energy, whatever barrier lies between them. A vertical level keeps the atoms of its first charge, and has no attraction between electron and hole. Each method's edges are its own highest filled and lowest empty levels of the same cell with nothing added. They can be tail states, and they and the film's own traps can lie on the miscoordinated atoms that a fast quench leaves. U is the level at which a charge gains an electron less that at which it loses one. It is given only at sites where every carrier is on or beside the defect, and the spin on the Ti changes in both steps with no bond between anions made or broken, so its mean needn't be the difference of the mean levels. A carrier counts as spread if under about half of it lies in a sphere of 15 atoms' volume. So small a cell can't hold a shallow, hydrogen-like state. A state with no unpaired electron is spin-restricted. Each method has its own state of each charge, which is the lowest that it found, except that one with a spread carrier has to be 0.7 eV lower to count, and one with a carrier trapped elsewhere 0.5 eV. Charges that weren't tried can be lower, as the film itself can trap further carriers. A bond is any contact within 0.45 Å of the covalent radii's sum that no third atom bridges at over 80°. Formation energies have the Fermi level at the method's own valence edge, and exchange atoms with ω-Ti. They leave out what the glass itself gained, where undoing the defect shows a gain. If the Ti held all the change, its formal valence would be the charge. An atom's spin or share is that in its Voronoi cell.", "charges_tried": ["+2", "+1", "0"], "charges_left_out_as_too_large_for_the_cell": ["+4", "+3"], "site": "5 of 6", "place_angstrom": [6.57, 5.21, -0.05], "the_host_cells_atoms_by_number_of_bonds_in_r2scan": {"Ge": {"4": 36}, "O": {"2": 72}}, "structure_before_relaxing_made_from_the_r2scan_host": {"lattice_angstrom": [[12.326, -0.205, -0.277], [-0.206, 11.805, -0.128], [-0.279, -0.127, 11.4]], "positions_angstrom": {"Ge1": [4.34, 6.1, 3.84], "Ge2": [3.3, 0.14, 9.24], "Ge3": [2.19, 4.35, 8.9], "Ge4": [5.08, 2.06, 2.57], "Ge5": [4.16, 5.97, 7.0], "Ge6": [8.89, 7.92, 3.61], "Ge7": [11.45, 9.47, 8.55], "Ge8": [5.05, 1.23, 6.77], "Ge9": [4.36, 2.43, 10.8], "Ge10": [7.1, 5.72, 4.65], "Ge11": [1.97, 9.57, 7.82], "Ge12": [6.59, 3.94, 7.17], "Ge13": [1.63, 4.59, 3.51], "Ge14": [11.07, 9.94, 3.8], "Ge15": [8.91, 7.89, 9.43], "Ge16": [0.25, 2.47, 1.56], "Ge17": [8.96, 4.91, 8.85], "Ge18": [4.72, 11.15, 3.91], "Ge19": [4.97, 8.71, 7.75], "Ge20": [1.49, 6.27, 11.2], "Ge21": [6.52, 8.93, 5.05], "Ge22": [4.21, 7.78, 1.2], "Ge23": [-0.07, 11.8, -0.16], "Ge24": [9.91, 2.14, 8.42], "Ge25": [1.78, 11.07, 4.94], "Ge26": [0.57, 1.84, 8.25], "Ge27": [-0.16, 6.57, 2.27], "Ge28": [1.33, 9.04, 0.97], "Ge29": [6.85, 10.15, 9.62], "Ge30": [10.08, 4.5, 0.68], "Ge31": [7.22, 1.48, 10.13], "Ge32": [10.77, -0.15, 6.56], "Ge33": [2.85, 2.35, 4.96], "Ge34": [10.52, 0.23, 1.87], "Ge35": [8.05, 2.21, 1.78], "Ge36": [7.4, 8.48, 0.58], "O37": [3.23, 10.33, 4.32], "O38": [3.37, 3.57, 9.93], "O39": [3.03, 5.42, 2.92], "O40": [0.95, 1.52, 0.26], "O41": [9.11, 6.57, 8.31], "O42": [0.83, 5.72, 1.1], "O43": [0.9, 7.92, 10.92], "O44": [11.26, 3.22, 0.68], "O45": [4.82, 0.31, 2.57], "O46": [10.51, 10.1, 7.22], "O47": [8.13, 7.38, 10.91], "O48": [8.25, 8.95, 4.89], "O49": [11.92, 1.11, 2.44], "O50": [7.26, 4.5, 8.68], "O51": [7.61, 4.64, 5.91], "O52": [4.96, 4.43, 6.87], "O53": [0.27, 5.69, 3.72], "O54": [1.84, 3.76, 5.03], "O55": [7.19, -0.01, 9.24], "O56": [3.48, 6.52, 0.2], "O57": [4.59, 0.12, 8.04], "O58": [5.86, 2.55, 9.88], "O59": [3.05, 9.11, 1.33], "O60": [0.45, 8.76, 8.11], "O61": [2.81, 5.73, 8.04], "O62": [5.49, 0.42, 5.3], "O63": [8.57, 6.21, 3.86], "O64": [5.26, 9.51, 9.26], "O65": [1.95, 0.91, 4.52], "O66": [11.51, 1.82, 9.05], "O67": [6.77, 2.4, 2.94], "O68": [8.04, 8.41, 2.18], "O69": [6.19, 7.2, 5.11], "O70": [1.93, 1.17, 9.05], "O71": [0.47, 10.14, 4.3], "O72": [5.85, 9.59, 6.51], "O73": [3.6, 6.4, 5.4], "O74": [4.69, 7.49, 2.85], "O75": [10.52, 8.55, 9.69], "O76": [5.76, 5.04, 3.75], "O77": [10.76, 0.04, 0.12], "O78": [9.85, 3.79, 7.83], "O79": [0.74, 10.65, 0.89], "O80": [4.7, 2.92, 1.1], "O81": [6.48, 2.19, 7.13], "O82": [3.96, 0.72, 10.73], "O83": [5.35, 7.01, 7.78], "O84": [0.32, 8.25, 2.21], "O85": [8.77, 2.19, 9.74], "O86": [7.5, 10.12, -0.07], "O87": [5.73, 8.04, 0.39], "O88": [-0.04, 0.96, 6.87], "O89": [5.91, 9.89, 3.72], "O90": [9.18, 1.11, 2.51], "O91": [10.6, 8.24, 3.83], "O92": [9.54, 0.94, 7.18], "O93": [7.43, 1.29, 0.43], "O94": [7.95, 9.15, 8.67], "O95": [2.52, 10.31, 9.31], "O96": [3.27, 8.54, 7.31], "O97": [9.59, 4.95, 10.46], "O98": [1.19, 3.42, 7.83], "O99": [1.78, 10.89, 6.68], "O100": [1.07, 5.17, 9.96], "O101": [1.54, 3.29, 2.34], "O102": [10.51, 5.95, 1.6], "O103": [3.54, 2.09, 6.54], "O104": [10.4, 10.38, 2.26], "O105": [-0.26, 11.12, 9.6], "O106": [10.32, 11.2, 4.77], "O107": [8.61, 3.82, 1.36], "O108": [4.12, 2.75, 3.84], "Ti109": [6.57, 5.21, -0.05]}}, "gap_in_hse06_ev": 5.19, "gap_in_r2scan_ev": 3.9, "levels": [{"charges": "+2/+1", "above_valence_edge_in_hse06_ev": 3.2, "below_conduction_edge_in_hse06_ev": 1.99, "above_valence_edge_in_r2scan_ev": 2.48}, {"charges": "+1/0", "above_valence_edge_in_hse06_ev": 3.28, "below_conduction_edge_in_hse06_ev": 1.91, "above_valence_edge_in_r2scan_ev": 2.16, "notes_on_hse06": ["Here a carrier lies mainly on the film's atoms beyond the defect's first neighbours at charge 0, in a trap that the film has anyway or that the defect made."]}], "vertical_levels": [{"from_charge": "+2", "to_charge": "+1", "above_valence_edge_in_hse06_ev": 4.37, "below_conduction_edge_in_hse06_ev": 0.83}, {"from_charge": "+1", "to_charge": "+2", "above_valence_edge_in_hse06_ev": 1.78, "below_conduction_edge_in_hse06_ev": 3.41}], "states_in_hse06": [{"charge": "+2", "unpaired_electrons": 0, "carriers": "on or beside the defect", "lowest_of_the_charges_tried_at_fermi_levels": "below 3.20 eV", "formation_energy_in_r2scan_ev": -7.15, "correction_included_in_hse06_ev": 1.5, "bonds_of_the_added_Ti": "O at 1.73, O at 1.77, O at 2.10, O at 2.11, O at 2.22, Ge at 2.49 Å", "unpaired_electrons_tried_in_either_method": [0, 2], "starts": {"HSE06": 2, "r²SCAN": 13}, "largest_force_ev_per_angstrom": 0.028, "relaxed_positions_of_atoms_that_moved_over_0.15_angstrom": {"Ge2": [3.33, 0.36, 9.28], "Ge3": [1.95, 4.39, 9.01], "Ge5": [4.19, 5.6, 6.91], "Ge6": [8.84, 8.06, 3.6], "Ge7": [11.45, 9.66, 8.59], "Ge8": [4.93, 1.25, 6.6], "Ge9": [3.92, 2.83, 11.07], "Ge10": [7.13, 5.69, 4.51], "Ge11": [2.0, 9.7, 7.88], "Ge12": [6.83, 3.86, 6.88], "Ge15": [9.06, 7.9, 9.6], "Ge16": [0.11, 2.62, 1.41], "Ge17": [9.06, 4.84, 8.99], "Ge19": [4.79, 8.42, 7.8], "Ge20": [1.65, 6.63, 11.01], "Ge21": [6.41, 8.79, 5.11], "Ge22": [4.31, 7.89, 1.3], "Ge26": [0.45, 1.82, 8.36], "Ge27": [-0.07, 6.65, 1.98], "Ge28": [1.49, 9.24, 1.06], "Ge29": [6.88, 9.89, 9.37], "Ge30": [10.03, 4.5, 0.84], "Ge31": [6.66, 1.12, 9.03], "Ge33": [2.67, 2.32, 4.93], "Ge35": [8.08, 2.29, 2.04], "Ge36": [7.51, 8.67, 0.62], "O37": [3.15, 10.36, 4.16], "O38": [2.52, 3.69, 10.53], "O41": [9.51, 6.45, 8.73], "O42": [0.89, 5.91, 0.72], "O43": [1.1, 8.3, 10.91], "O44": [11.32, 3.48, 0.3], "O46": [10.33, 10.4, 7.48], "O47": [8.26, 7.44, 11.08], "O48": [8.14, 8.89, 4.98], "O49": [11.5, 1.52, 2.32], "O50": [7.38, 4.37, 8.5], "O51": [7.87, 4.55, 5.67], "O52": [5.3, 4.36, 6.37], "O53": [0.21, 5.7, 3.43], "O54": [1.69, 3.74, 4.96], "O55": [7.34, -0.42, 8.66], "O56": [3.58, 6.73, 0.2], "O57": [4.78, 0.48, 8.19], "O58": [5.31, 3.64, 10.31], "O59": [3.2, 9.25, 1.45], "O60": [0.39, 9.06, 7.98], "O61": [3.2, 4.58, 7.86], "O62": [5.46, 0.26, 5.33], "O63": [8.44, 6.36, 3.58], "O64": [5.26, 9.26, 9.24], "O65": [1.79, 0.88, 4.51], "O66": [11.34, 1.45, 9.1], "O67": [6.74, 2.37, 3.12], "O68": [8.23, 8.85, 2.17], "O69": [6.2, 7.03, 5.19], "O70": [2.03, 1.4, 8.89], "O71": [0.44, 10.04, 4.63], "O72": [5.61, 9.34, 6.55], "O73": [3.56, 6.21, 5.41], "O75": [10.58, 8.73, 9.77], "O78": [10.09, 3.78, 8.13], "O79": [0.91, 10.85, 1.06], "O80": [4.49, 3.0, 1.37], "O82": [4.0, 1.1, 10.7], "O83": [5.13, 6.71, 7.88], "O85": [8.42, 1.98, 9.37], "O86": [7.57, 10.16, -0.33], "O87": [5.87, 8.14, 0.59], "O90": [8.83, 0.73, 2.16], "O92": [9.57, 1.2, 6.91], "O93": [7.39, 2.42, 0.43], "O94": [7.95, 8.75, 8.58], "O95": [2.68, 10.51, 9.3], "O96": [3.07, 8.38, 7.54], "O97": [8.69, 4.44, 10.73], "O98": [0.66, 3.54, 8.22], "O99": [2.16, 10.97, 6.68], "O100": [1.41, 5.98, 9.44], "O101": [1.41, 3.33, 2.25], "O102": [10.57, 6.1, 1.26], "O104": [10.71, 10.48, 2.28], "O105": [0.0, 11.11, 9.72], "O107": [9.08, 3.74, 2.09], "O108": [4.12, 2.62, 4.02], "Ti109": [7.3, 3.32, -1.04]}}, {"charge": "+1", "unpaired_electrons": 1, "carriers": "on or beside the defect", "lowest_of_the_charges_tried_at_fermi_levels": "above 3.20 eV and below 3.28 eV", "formation_energy_in_r2scan_ev": -4.68, "correction_included_in_hse06_ev": 0.5, "bonds_of_the_added_Ti": "O at 1.78, O at 1.82, O at 2.11, O at 2.17, O at 2.23 Å", "atoms_with_most_spin": [{"atom": "Ti109", "spin": 0.82}], "other_minima": [{"uncorrected_energy_over_this_in_hse06_ev": 0.07, "unpaired_electrons": 1}], "unpaired_electrons_tried_in_either_method": [1, 3], "starts": {"HSE06": 2, "r²SCAN": 17}, "largest_force_ev_per_angstrom": 0.008, "relaxed_positions_of_atoms_that_moved_over_0.15_angstrom": {"Ge2": [3.24, 0.33, 9.24], "Ge3": [1.89, 4.34, 9.01], "Ge5": [4.06, 5.56, 6.86], "Ge9": [3.85, 2.7, 11.01], "Ge10": [7.11, 5.7, 4.5], "Ge12": [6.79, 3.91, 6.88], "Ge15": [9.12, 7.7, 9.6], "Ge16": [0.14, 2.56, 1.41], "Ge17": [9.11, 4.73, 8.94], "Ge19": [4.73, 8.37, 7.75], "Ge20": [1.67, 6.6, 10.98], "Ge21": [6.45, 8.8, 5.12], "Ge22": [4.3, 7.9, 1.28], "Ge24": [9.63, 1.84, 8.43], "Ge26": [0.3, 1.8, 8.41], "Ge27": [-0.01, 6.58, 1.97], "Ge28": [1.49, 9.21, 1.04], "Ge29": [6.94, 9.61, 9.24], "Ge31": [6.91, 0.54, 9.99], "Ge34": [10.37, 0.23, 1.73], "Ge35": [8.07, 2.42, 1.99], "Ge36": [7.55, 8.51, 0.59], "O38": [2.46, 3.66, 10.53], "O41": [9.75, 6.3, 8.76], "O42": [0.93, 5.85, 0.69], "O43": [1.08, 8.26, 10.89], "O44": [11.4, 3.46, 0.3], "O45": [4.96, 0.34, 2.65], "O46": [10.35, 10.24, 7.41], "O47": [8.29, 7.24, 11.07], "O49": [11.5, 1.44, 2.29], "O50": [7.38, 4.49, 8.49], "O51": [7.84, 4.6, 5.67], "O52": [5.27, 4.44, 6.31], "O53": [0.25, 5.62, 3.4], "O55": [7.5, -0.62, 8.75], "O56": [3.59, 6.73, 0.18], "O57": [4.74, 0.43, 8.29], "O58": [5.11, 3.31, 9.95], "O59": [3.21, 9.28, 1.37], "O60": [0.37, 8.92, 8.01], "O61": [2.99, 4.51, 7.69], "O62": [5.53, 0.27, 5.45], "O63": [8.46, 6.34, 3.59], "O64": [5.27, 9.11, 9.23], "O66": [11.16, 1.34, 9.11], "O67": [6.77, 2.43, 3.15], "O68": [8.22, 8.77, 2.15], "O70": [1.92, 1.35, 8.79], "O72": [5.7, 9.29, 6.6], "O73": [3.51, 6.23, 5.35], "O74": [4.54, 7.51, 2.95], "O75": [10.53, 8.69, 9.79], "O76": [5.78, 5.07, 3.56], "O78": [9.88, 3.53, 8.01], "O79": [0.8, 10.78, 1.05], "O80": [4.53, 2.97, 1.29], "O82": [3.7, 0.97, 10.79], "O83": [4.96, 6.65, 7.89], "O84": [0.51, 8.23, 2.15], "O85": [8.24, 1.85, 9.51], "O86": [7.65, 9.92, -0.44], "O87": [5.9, 8.03, 0.6], "O90": [8.76, 0.82, 1.96], "O92": [9.37, 0.94, 6.96], "O93": [7.28, 2.76, 0.5], "O94": [7.95, 8.39, 8.51], "O95": [2.62, 10.46, 9.23], "O96": [3.04, 8.42, 7.37], "O97": [8.82, 4.38, 10.67], "O98": [0.49, 3.53, 8.37], "O99": [1.91, 10.96, 6.66], "O100": [1.46, 5.98, 9.4], "O102": [10.64, 6.08, 1.23], "O104": [10.53, 10.47, 2.23], "O105": [-0.06, 11.04, 9.69], "O107": [9.21, 3.75, 2.11], "Ti109": [7.19, 3.44, -1.15]}}, {"charge": "0", "unpaired_electrons": 0, "carriers": "some trapped elsewhere in the film", "lowest_of_the_charges_tried_at_fermi_levels": "above 3.28 eV", "formation_energy_in_r2scan_ev": -2.52, "bonds_of_the_added_Ti": "O at 1.76, O at 1.80, O at 1.85, O at 1.88, O at 2.47 Å", "trapped_pairs": [{"what": "a pair of electrons", "mainly_on": [{"atom": "Ge30", "share": 0.46, "from_the_added_atom_angstrom": 3.4, "bonds": "O at 1.82, O at 1.85 Å"}, {"atom": "O44", "share": 0.16, "from_the_added_atom_angstrom": 3.6, "bonds": "Ge at 1.72, Ge at 1.82 Å"}, {"atom": "O102", "share": 0.13, "from_the_added_atom_angstrom": 5.0, "bonds": "Ge at 1.73, Ge at 1.85 Å"}]}, {"what": "a pair of electrons", "mainly_on": [{"atom": "Ge9", "share": 0.45, "from_the_added_atom_angstrom": 3.6, "bonds": "O at 1.85, O at 1.85 Å"}, {"atom": "O80", "share": 0.18, "from_the_added_atom_angstrom": 4.2, "bonds": "Ge at 1.72, Ge at 1.85 Å"}, {"atom": "O38", "share": 0.15, "from_the_added_atom_angstrom": 4.6, "bonds": "Ge at 1.73, Ge at 1.85 Å"}]}], "other_minima": [{"uncorrected_energy_over_this_in_hse06_ev": 1.74, "unpaired_electrons": 0, "carriers": "on or beside the defect"}], "unpaired_electrons_tried_in_either_method": [0, 2, 4], "starts": {"HSE06": 2, "r²SCAN": 16}, "largest_force_ev_per_angstrom": 0.047, "relaxed_positions_of_atoms_that_moved_over_0.15_angstrom": {"Ge3": [2.22, 4.49, 8.99], "Ge4": [4.92, 2.01, 2.61], "Ge7": [11.48, 9.62, 8.5], "Ge8": [4.89, 1.16, 6.73], "Ge9": [4.59, 4.01, 11.38], "Ge12": [6.45, 3.84, 6.96], "Ge14": [11.19, 9.94, 3.95], "Ge16": [-0.12, 2.74, 1.6], "Ge17": [8.8, 5.01, 8.68], "Ge18": [4.6, 11.05, 3.88], "Ge20": [1.48, 6.5, 11.17], "Ge24": [10.03, 2.31, 8.22], "Ge27": [0.1, 6.9, 2.36], "Ge28": [1.59, 9.31, 0.96], "Ge30": [9.86, 4.95, 1.44], "Ge31": [5.74, 0.83, 10.72], "Ge32": [10.89, 0.01, 6.49], "Ge34": [10.44, 0.07, 1.91], "Ge35": [7.69, 1.43, 1.85], "Ge36": [7.55, 8.38, 0.61], "O37": [3.11, 10.2, 4.21], "O38": [3.38, 3.71, 10.01], "O39": [3.13, 5.14, 2.86], "O40": [0.56, 1.74, 0.32], "O41": [8.95, 6.66, 8.25], "O42": [1.0, 5.98, 1.18], "O43": [0.94, 8.16, 10.96], "O44": [11.23, 3.88, 0.9], "O45": [4.54, 0.29, 2.67], "O46": [10.46, 10.36, 7.29], "O47": [8.3, 7.37, 10.88], "O49": [11.32, 1.48, 2.42], "O50": [7.19, 4.27, 8.5], "O52": [4.83, 4.35, 6.75], "O53": [0.48, 5.92, 3.77], "O55": [6.84, -0.02, 9.62], "O56": [3.5, 6.68, 0.07], "O57": [4.6, 0.28, 8.2], "O58": [6.07, 2.52, 10.38], "O59": [3.35, 9.32, 1.08], "O60": [0.42, 8.94, 7.95], "O62": [5.31, 0.17, 5.39], "O64": [5.3, 9.26, 9.28], "O66": [11.55, 1.93, 8.94], "O67": [6.65, 2.21, 3.0], "O68": [8.27, 8.44, 2.17], "O70": [1.92, 1.2, 9.29], "O71": [0.46, 10.02, 4.85], "O74": [4.42, 7.52, 2.81], "O75": [10.6, 8.53, 9.52], "O76": [5.81, 5.11, 3.57], "O77": [10.72, -0.17, 0.19], "O78": [9.92, 4.01, 7.79], "O79": [1.01, 10.93, 0.86], "O80": [4.47, 2.72, 1.11], "O81": [6.34, 2.12, 6.93], "O82": [4.09, 0.36, 10.79], "O83": [5.35, 6.89, 7.64], "O84": [0.79, 8.52, 2.34], "O85": [8.83, 1.97, 9.43], "O87": [5.95, 7.74, 0.54], "O88": [0.17, 0.94, 6.92], "O90": [8.82, 0.29, 2.49], "O91": [10.66, 8.27, 4.01], "O92": [9.74, 1.27, 6.85], "O93": [6.57, 0.52, 0.9], "O94": [8.02, 9.3, 8.71], "O97": [8.8, 4.6, 10.4], "O99": [2.14, 10.98, 6.73], "O100": [1.04, 5.41, 9.92], "O101": [1.27, 3.27, 2.47], "O102": [10.74, 6.55, 1.75], "O103": [3.35, 1.96, 6.54], "O104": [10.91, 10.37, 2.31], "O107": [8.49, 2.56, 0.77], "O108": [4.11, 2.69, 4.0], "Ti109": [8.16, 3.13, -0.9]}}]}